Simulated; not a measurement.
{"formula": "CaCoBN", "space_group": "P4/nmm", "property": "magnetic moments under pressure", "method": {"name": "r²SCAN, from cells of slightly less and more volume with the shape and atoms relaxed, at 0 K", "program": "dft", "known_error": "In our tests of r²SCAN on three strongly magnetic metals, the net moment's fall with pressure was within 12% of the measured one in two of them, but three times too small in YFe₂, and in 29 crystals whose d ln m/d ln V was 1 or more, another meta-GGA found no magnetic order in half, and typically differed by a factor of two in the rest."}, "notes": ["The remaining notes are on the crystal's structure and ground state.", "r²SCAN can give a metal moments that are too large, or that the real one lacks, and can choose the wrong order.", "r²SCAN puts the magnetic metals Cr, Fe and Co too low in energy beside many of their compounds, so this crystal's energy above the hull may be too high."], "caution": "The crystal's structure or ground state is in some doubt; see the notes after the results.", "structure": {"origin_choice": 2, "cell": {"a": 3.46, "c": 7.863}, "sites": [["Ca", "2c", 0.25, 0.25, 0.3444], ["Co", "2a", 0.75, 0.25, 0], ["B", "2c", 0.25, 0.25, 0.8328], ["N", "2c", 0.25, 0.25, 0.6577]], "relaxed_in": "r²SCAN", "starting_structure": "a calculated one from the Alexandria database"}, "values": {"log_moment_slope_with_log_volume": 1.1, "hydrostatic_bulk_modulus_GPa": 135}, "ground_state": {"method": "r²SCAN", "program": "dft", "energy_above_hull_meV_per_atom": 47, "magnetic_order": "antiferromagnetic"}, "notes_on_the_results": {"notes": ["With 2% less and more volume (steps of 0.02 in ln V), and the shape and atoms relaxed, in the same magnetic order, the pressure changes by +2.81 and −2.60 GPa, which is a bulk modulus of 135 GPa. Each 1% of volume changes a by 0.31% and c by 0.37%.", "The integral of the spin density's size, which is 0.45 μB per atom, changes by −2.29% when squeezed and by +2.12% when stretched, so d ln m/d ln V is 1.10.", "The remaining notes are on the crystal's structure and ground state.", "Without a U, r²SCAN may turn an insulating nitride with moments into a metal: in our tests HSE06 opened a gap of over 0.3 eV in 12 of 40 such metals."]}, "run_times": {"this_property": ["r²SCAN relaxation in a fixed cell, 7 runs (16 atoms, 484 k-points, spin-polarised): from 15 s to 59 s (both of those: 4 steps) on 16 vCPUs, summing to 3.7 min."]}}